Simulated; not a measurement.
{"formula": "CsNdS2", "space_group": "R-3m", "property": "Seebeck coefficient against doping and temperature", "of": {"carriers": "electrons"}, "method": {"name": "Boltzmann equation at a constant relaxation time, on r²SCAN's bands with spin–orbit coupling and without rVV10", "program": "VASP 6.6.1 and BoltzTraP2 26.3.1", "known_error": "In our only tests with gaps over 1 eV in r²SCAN, on three oxides and TiCoSb, whose gaps reach 2.2 eV, it fell short of all 14 measured coefficients, typically by a third. Our checks add no k-points between the lines that a note describes, so a value can occasionally be off by several times what they show, above all where many bands cross near an edge, as in a supercell."}, "notes": ["The bands are VASP's, with its own PAW files, since our DFT code can't give spin–orbit coupling with the PAW files that we made to hold 4f in the core. So their gap without the coupling can differ from the ground state's.", "Each mass is that of one parabolic band with as many electrons and the same conductivity or Seebeck coefficient.", "The values without an axis are for grains of all orientations side by side.", "While one sign of carrier conducts, the coefficient depends on how the relaxation time changes with energy, and not on its length. The second set of values has scattering in proportion to the density of states, which in doped crystals missed measurements by more, nearly always falling short, and sometimes had the wrong sign.", "The highest power factor is sought among the dopings of 10¹⁷ to 10²¹ per cm³ that give the coefficient the carriers' own sign, and leave the Fermi level within 0.5 eV of the gap.", "Doping only moves the Fermi level in the static crystal's bands, which is crude at 10²¹ per cm³. Phonon drag and polarons are left out, and whether the crystal can be so doped or so heated isn't calculated.", "The remaining notes are on the crystal's structure and ground state.", "Nd is calculated as trivalent, with its 4f electrons held in the core, so their moment and levels are left out. Its PAW file is pslibrary's, regenerated with an added f projector that was set by agreement with VASP.", "The gap in r²SCAN+rVV10 is usually too narrow, but the 4f levels that are left out, above all Pr's and Tb's, can really lie inside a wide gap, and make the real one narrower still."], "structure": {"cell": {"a": 4.206, "c": 24.178}, "sites": [["Cs", "3a", 0, 0, 0], ["Nd", "3b", 0, 0, 0.5], ["S", "6c", 0, 0, 0.2296]], "relaxed_in": "r²SCAN+rVV10", "starting_structure": "a calculated one from the Materials Project"}, "values": {"net_doping_per_cm3": [1e+18, 1e+19, 1e+20, 1e+21], "seebeck_coefficient_microvolt_per_K": {"300 K": [-521, -325, -144, -38], "600 K": [-612, -414, -223, -75], "900 K": [-665, -467, -273, -106]}, "seebeck_coefficient_with_scattering_by_density_of_states_microvolt_per_K": {"300 K": [-476, -280, -108, -20], "600 K": [-564, -366, -178, -42], "900 K": [-614, -416, -223, -64]}, "seebeck_coefficient_by_axis_microvolt_per_K": {"a": {"300 K": [-522, -325, -145, -39], "600 K": [-613, -415, -224, -77], "900 K": [-668, -470, -276, -111]}, "c": {"300 K": [-520, -324, -143, -36], "600 K": [-609, -411, -219, -67], "900 K": [-658, -460, -265, -91]}}, "conductivity_over_relaxation_time_1e18_per_ohm_m_s": {"300 K": [0.055, 0.55, 5.4, 49], "600 K": [0.053, 0.53, 5.2, 48], "900 K": [0.051, 0.51, 5.0, 46]}, "conductivity_over_relaxation_time_by_axis_1e18_per_ohm_m_s": {"a": {"300 K": [0.059, 0.59, 5.9, 54], "600 K": [0.058, 0.58, 5.7, 53], "900 K": [0.056, 0.56, 5.6, 52]}, "c": {"300 K": [0.045, 0.45, 4.4, 38], "600 K": [0.043, 0.43, 4.2, 37], "900 K": [0.041, 0.4, 4.0, 34]}}, "fermi_level_above_the_conduction_band_bottom_eV": {"300 K": [-0.09, -0.03, 0.05, 0.27], "600 K": [-0.24, -0.12, 0.02, 0.27], "900 K": [-0.41, -0.23, -0.04, 0.25]}, "conductivity_mass_in_electron_masses": {"300 K": [0.52, 0.52, 0.52, 0.58], "600 K": [0.53, 0.53, 0.54, 0.59], "900 K": [0.55, 0.55, 0.56, 0.61]}, "seebeck_mass_in_electron_masses": {"300 K": [1.2, 1.2, 1.2, 1.3], "600 K": [1.3, 1.3, 1.3, 1.3], "900 K": [1.3, 1.3, 1.3, 1.3]}, "highest_power_factor_over_relaxation_time_1e10_W_per_m_K2_s": {"300 K": 11, "600 K": 31, "900 K": 55}, "doping_at_that_power_factor_per_cm3": {"300 K": 1e+20, "600 K": 3e+20, "900 K": 6e+20}, "seebeck_coefficient_at_that_power_factor_microvolt_per_K": {"300 K": -134, "600 K": -134, "900 K": -142}, "gap_of_these_bands_eV": 2.41}, "ground_state": {"method": "r²SCAN+rVV10", "program": "our DFT code", "energy_above_hull_meV_per_atom": 0, "magnetic_order_without_4f_moments": "none"}, "notes_on_the_results": {"notes": ["The bands have a gap of 2.41 eV, against a gap of 2.46 eV without spin–orbit coupling. The 4f electrons of Nd are held in the core. That leaves out their moments, which would scatter the carriers, and their levels, which may lie in the gap and trap them.", "Within 0.3 eV of their bottom, the conduction bands have minima at the zone-boundary point k = (0, 0.5, 1) (3 valleys). Here k is in the reciprocal axes of the conventional cell. Valleys with a barrier of under 15 meV between them count as one. Where two bands cross, the interpolation can make the crossing look like a valley.", "The sums count the calculated bands' states within 1.2 eV of the band edges, with BoltzTraP2's limit on the Fermi function's argument (fd._FD_XMAX) set to 60. For the second set, our script finds the mean squared velocity at each energy in bins of 0.005 meV, on up to eight randomly shifted k-meshes.", "BoltzTraP2 interpolated the bands from 1,171 k-points that symmetry leaves distinct, and misses further points near the edges by about 1 meV. The crystal's lattice planes lie up to 8.1 Å apart, so each k-point near a band edge was put on a line of 16 across the zone, at right angles to those planes. As a check, the sums were repeated with lines of half as many, and with a Fourier series that is smoother from one line to the next, each time with other random shifts. That changes the given tables of Seebeck coefficients and conductivities by 1% or less, with a coefficient's size taken as at least 86 μV/K and at most 500."]}, "run_times": {"this_property": ["VASP, r²SCAN single point, 2 runs (4 atoms): 18 s (49 k-points, light settings) and 55 s (196 k-points) on 4 vCPUs (AMD EPYC).", "VASP, r²SCAN single point with band energies (4 atoms, 100 k-points, bands at 59 k-points): 85 s on 4 vCPUs (AMD EPYC).", "VASP, r²SCAN+SOC single point with band energies, 7 runs (4 atoms, 100 k-points): from 3.4 min (bands at 48 k-points) to 10 min (bands at 238 k-points) on 16 vCPUs (AMD EPYC), summing to 53 min.", "BoltzTraP2, band interpolation and Boltzmann transport, 3 runs (4 atoms, 4 bands): from 13 s (591 irreducible k-points) to 23 s (1,171 irreducible k-points) on 4 vCPUs (AMD EPYC), summing to 54 s.", "BoltzTraP2, band interpolation and search for valleys (4 atoms, 4 bands, 226 irreducible k-points): 5 s on 4 vCPUs (AMD EPYC).", "Together these used 14 vCPU-hours."]}}